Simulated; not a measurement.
{"formula": "AuInS", "space_group": "P2_1/c", "property": "point defect", "of": {"defect": "interstitial In"}, "method": {"name": "HSE06 supercell at one k-point, with the atoms held where r²SCAN left them after a search in PBEsol, and corrected for its size", "program": "VASP 6.6.1, with our DFT code for the band gap and the permittivities, and pydefect 0.10.1 for the correction"}, "notes": ["Charges from +1 to −1 were calculated, in a supercell of 48 atoms whose images lie 9.9 Å apart. There, at one mean-value k-point, away from Γ, VASP relaxed seven defect structures with PBEsol, and then, with r²SCAN, the best at each charge that the defect held. A relaxation stops, often at its first step in the second functional, once it is predicted to gain under 4 meV more in the first or 8 meV in the second, and that gain is counted. One that runs out of steps may have up to 50 meV left. The size correction (after Kumagai and Oba) uses a static permittivity of 12 to 25 by axis.", "VASP then ran HSE06 on three of the defect's structures and on the perfect cell, with the atoms held. Those are the states that were stable in r²SCAN or might become so, and the hybrid hasn't tested any other charge. The valence-band top is the perfect cell's highest level, moved by r²SCAN's step from its k-point to the true top, and the gap of 1.4 eV is HSE06's by our DFT code. These values leave out spin–orbit coupling, which hardly changes the ground state's gap.", "Each charge's spin was chosen at a k-point that splits degenerate levels, and in PBEsol unless another came close there, so a higher one may be the true one. Only its likeliest places were calculated, so a lower one may have been missed. Only the nearest neighbours are listed, so longer bonds may be left out.", "The remaining notes are on the crystal's structure and ground state.", "The gap in r²SCAN is typically 20 to 30% too narrow, by our tests."], "caution": "Some of these results are doubtful; see the notes after them.", "values": {"host_band_gap_eV": 1.39, "stable_charges": null, "transition_levels": [{"charges": "+1/0", "above_valence_band_eV": null, "below_conduction_band_eV": null}, {"charges": "0/-1", "above_valence_band_eV": null, "below_conduction_band_eV": null}]}, "structure": {"cell": {"a": 6.608, "b": 6.419, "c": 7.206, "beta": 114.58}, "sites": [["Au", "4e", 0.2342, 0.2417, 0.2561], ["In", "4e", 0.3674, 0.6139, 0.1963], ["S", "4e", 0.1397, 0.6263, 0.8017]], "relaxed_in": "r²SCAN", "starting_structure": "a calculated one from the Alexandria database"}, "ground_state": {"method": "r²SCAN", "program": "our DFT code", "energy_above_hull_meV_per_atom": 42, "magnetic_order": "none"}, "notes_on_the_results": {"notes": ["The study in r²SCAN has these doubts. A separate search, for the crystal's doping limits, found this defect lower, with a formation energy at the valence-band top of −0.16 eV at a charge of +3 and 0.40 eV at +2. So which charges are stable isn't settled, nor is any level or energy that this undercuts. The hybrid ran only on its structures, so a level beside a charge of +3 and +2 isn't settled here either.", "A carrier is widely spread in the hybrid. In so small a cell its exchange with itself and the size correction then make its level too deep, so that isn't settled.", "As the Fermi level rises through the gap, the defect's charge seems to go from +1 to 0, then −1. (+1/0) isn't settled, and came out 1.37 eV above the valence-band top and 0.02 eV below the conduction-band bottom. (0/−1) isn't settled, and came out 1.38 eV above the valence-band top and 0.01 eV below the conduction-band bottom.", "Counting from the valence-band top, the study from r²SCAN's energies, in the same gap, has (+1/0) shallow, about 0.018 eV from the conduction-band bottom by a hydrogen-like model.", "At a charge of +1, it has 2 Au at 2.72 to 2.77 Å, 3 S at 2.73 to 2.96 Å and 3 In at 3.05 to 3.24 Å. At a charge of 0, with one unpaired electron and 37% of the atoms' spin on three In and two Au, it has 3 S at 2.73 to 2.99 Å, 2 Au at 2.81 to 2.94 Å and 3 In at 3.01 to 3.29 Å, and one In atom has moved 1.1 Å away from it. At a charge of −1, it has 3 S at 2.66 to 2.95 Å, 2 Au at 2.81 to 2.93 Å and 2 In at 3.02 to 3.19 Å, and one In atom has moved 1.2 Å away from it.", "At a charge of 0 and −1 a carrier has a wide orbital, which in so small a cell gains up to 0.12 eV too much by exchange with itself, so it may be bound that much less."], "on_the_method": {"known_error": "This sort of defect wasn't checked systematically, but donors' levels deeper than 0.1 eV were 0.3 eV from measured ones on average, and anion vacancies' 0.5 eV."}}, "run_times": {"this_property": ["Our DFT code, r²SCAN single point (12 atoms, 36 k-points): 12 s on 4 vCPUs (Intel Xeon).", "Our DFT code, HSE06 single point with band energies (12 atoms, 64 k-points, bands at 7 k-points): 3.3 min on 16 vCPUs (AMD EPYC).", "Our DFT code, r²SCAN single point with band energies (12 atoms, 80 k-points, bands at 4 k-points): 20 s on 4 vCPUs (Intel Xeon).", "Our DFT code, r²SCAN DFPT Γ-point phonons, permittivity and Born charges with their ground state (12 atoms, 90 k-points, 7×7×7 k-mesh for the density and further k-points of its own for the field's response): 2.1 min on 16 vCPUs (AMD EPYC).", "pydefect, finite-size charge corrections, 9 runs: 1 to 2 s each on 4 vCPUs, summing to 17 s.", "Its runs, timed or not, include those on the perfect crystal, and the semilocal search for the defect's structures."]}}